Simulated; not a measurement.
{"formula": "Rb2CuCrS4", "space_group": "Fddd", "property": "magnetocrystalline anisotropy and orbital moments", "method": {"name": "r²SCAN with spin–orbit coupling, in the projected form, by second variation, summed by tetrahedra", "program": "dft", "known_error": "On 20 ferromagnetic metals in our tests, given their measured structures and orders, it had the measured easy direction for 16 and the anisotropy constant within a factor of two for 10, but another order can reverse its sign. r²SCAN has no unique form for spins that can tilt. On 60 random magnets with small cells, in the DFT code but with smearing, older PAW data and coarser k-meshes, the spin–orbit part in its multicollinear form, which we trust less, differed from the projected form's by a median of 21%, and had the other sign for 6. In the projected form, second variation came within 10% of self-consistent runs for 56 of the 58 of those that had both."}, "notes": ["These values belong to the calculated collinear order, which may well not be the real one, and another order would have others.", "The anisotropy is for 0 K, and includes the dipolar energy. We haven't tested the orbital moments against measurements.", "The remaining notes are on the crystal's structure and ground state.", "Without a U, r²SCAN+rVV10 can turn an insulating sulfide or selenide with moments into a metal, as r²SCAN did GaV₄S₈ in our tests, though most such metals had no gap in HSE06 either.", "r²SCAN+rVV10 can give a metal moments that are too large, or that the real one lacks, and can choose the wrong order."], "caution": "The crystal's structure or ground state is in some doubt; see the notes after the results.", "values": {"anisotropy_constant_MJ_per_m3": 0.0056, "anisotropy_energy_meV_per_magnetic_atom": 0.0072, "easy_axis": "b", "hard_axis": "a", "direction_is_clear_of_the_k_point_error": true, "spin_magnetisation_T": 0.06, "orbital_moments_μB": {"spins along b": {"Cu": 0.009, "Cr": -0.017}, "spins along c": {"Cu": 0.007, "Cr": -0.013}}}, "structure": {"origin_choice": 2, "cell": {"a": 5.429, "b": 13.077, "c": 23.046}, "sites": [["Rb", "16g", 0.125, 0.125, 0.4463], ["Cu", "8a", 0.125, 0.125, 0.125], ["Cr", "8b", 0.125, 0.125, 0.625], ["S", "32h", 0.1064, 0.2803, 0.928]], "relaxed_in": "r²SCAN+rVV10", "starting_structure": "a calculated one, made by putting other elements into a structure from the Materials Project or the Crystallography Open Database and relaxing it with the learned potential PET-OMat"}, "ground_state": {"method": "r²SCAN+rVV10", "program": "dft", "energy_above_hull_meV_per_atom": 19, "magnetic_order": "ferromagnetic", "kind_of_order_is_decided_in_this_method": false}, "notes_on_the_results": {"notes": ["Spin–orbit coupling is added to the collinear state by second variation. In r²SCAN the spin moments within atomic spheres are Cu −0.09, Cr 1.20, S −0.05 μB.", "The easiest direction is b. Spins along c cost 0.0072 meV per magnetic atom more, and along a, the hardest, 0.0185. The barrier between the first two is K = 0.0056 MJ/m³, to within about 0.0018 from the k-points and how they are summed.", "In meV per magnetic atom, the energy along c less that along b is made of +0.0045 from spin–orbit coupling in second variation with smearing, +0.0030 from removing the smearing and −0.0003 from the dipolar fields between the atoms (without a sample's shape). Half the change in each element's spin–orbit energy is Rb +0.0032, Cu −0.0010, Cr +0.0059, S −0.0038. That splits what two elements cause together equally between them, and would add up to the first part if second order were exact. The shares leave out what removing the smearing adds, so they are at best a rough guide to which element causes the anisotropy.", "Orbital moments are means over a site's atoms, projected on orthogonalised (Löwdin) atomic orbitals, in second variation, and positive where parallel to the atom's spin.", "The anisotropy field 2|K|/M would be 0.248 T and the hardness 1.48, but no field, magnetic hardness or energy product is given as a value where μ₀M is under 0.2 T.", "The dipolar part is summed over the spin density of the run without spin–orbit coupling. It leaves out each atom's field on itself, taking an atom to be all the points that lie nearest to it. With touching spheres as the atoms, it would be −0.0008 meV per magnetic atom, in place of −0.0003.", "In its projected form, r²SCAN sees the spin density only along the direction that is being tested, so a tilt of the spins away from that direction has no exchange field.", "The finest k-mesh has 1,296 points. The directions' energies are summed on it by tetrahedra, which have no smearing but converge more slowly with the k-mesh. The density, the spin and orbital moments and the elements' shares have a Gaussian smearing of 0.1 eV. The PAW data and the cutoff, of 528 eV, are the defaults of the DFT code.", "The remaining notes are on the crystal's structure and ground state.", "The magnetic order is undecided, since the lowest states are too close to rank with confidence."]}, "run_times": {"this_property": ["r²SCAN single point (16 atoms, 162 k-points, spin-polarised): 38 s on 8 vCPUs (Intel Xeon).", "NumPy and SciPy, dipolar sum over the spin density: 8 s on 8 vCPUs (Intel Xeon).", "r²SCAN single point with force-theorem magnetic anisotropy, continued from the converged state (16 atoms, 162 k-points, 1,296-point k-mesh for the non-self-consistent bands, spin-polarised): 3.9 min on 8 vCPUs (Intel Xeon).", "Together these used 38 vCPU-minutes."]}}